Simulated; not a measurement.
{"material": "amorphous SiO₂/largely crystalline HfO₂ with an oxide layer of 75% Al and 25% B", "family": "dipole layers between amorphous silica and largely crystalline hafnia", "design": {"dopant": "Al", "codopant": "B", "share": 25}, "added_cations_1e14_per_cm2": {"Al": 5.44, "B": 1.81}, "method": "Learned potentials made this structure. NEP89 quenched the two films, and PET-MAD relaxed them, and then, with every mass set to 25 u, melted the middle of the stack at 5000 K, held it at 3200 K for 4.5 ps, cooled it to 1400 K in 9 ps and then to 100 K, and relaxed it. r²SCAN at 500 eV (PAW, Γ point, dipole correction) then relaxed it for up to 12 steps, towards 0.12 eV/Å. Atoms tagged 0 stayed where the potentials put them, and those tagged 2 moved as one body. The undoped stacks' and crystalline oxides' values were calculated beforehand in the DFT code, with the same PAW files. A threshold shift is the vacuum step of a blank, which is the same stack with a layer of HfO₂, less this stack's.", "check_against_measurements": "This method missed its check: for six elements, differences between mean shifts were 0.32 V off, where 0.25 was allowed and predicting no change gives 0.44. That supports a large change's direction, and not its size. The other quantities are unchecked. Measured with Al alone, in other stacks: +40 mV for each 10¹⁴/cm² (Suarez-Segovia et al., IEEE Electron Device Letters), and +0.12 V for 0.56 nm of its oxide (Zheng et al., IEEE Transactions on Electron Devices, 2022). No measured shift was compared for B.", "limits": "There is no silicon channel, gate metal or fixed charge, and the layer was put at the interface by hand. The potentials have no explicit long-range electrostatics. PET-MAD's energies favour large dipoles more than r²SCAN's do, so it probably exaggerates differences between layers. The slab's free faces can set its gap. The melt's height is fixed by an assumed volume for each oxide, which the added thickness mostly repeats.", "note": "This is one small glass. Its step scatters from glass to glass by 0.6 to 1.2 V, depending on the layer, so only the mean of many is a prediction. A state's shares are as the DFT code divides it among the atoms, and another division would give other shares.", "zero_of_the_shifts": "The blank only adds HfO₂ to HfO₂, which should shift nothing, yet its vacuum step lies 0.26 ± 0.05 V from that of the stack with no layer, for an unknown cause. So the zero of these shifts is unsure by about that much, and those from the blank were mostly more negative than the measured ones.", "threshold_shift_of_all_cells_V": {"mean": 0.13, "standard_error": 0.077, "cells": 128, "mean_from_the_stack_with_no_layer": 0.394}, "r2SCAN": {"vacuum_step_hafnia_less_silica_eV": -0.966, "slab_gap_eV": 4.415, "highest_filled_state_shares": {"Si": 0.0, "O": 0.95, "Hf": 0.05, "Al": 0.0, "B": 0.0}, "lowest_empty_state_shares": {"Si": 0.0, "O": 0.4, "Hf": 0.6, "Al": 0.0, "B": 0.0}, "threshold_shift_V": -0.407, "largest_force_left_eV_per_angstrom": 0.076, "dopants": {"Al": {"effective_coordination_number": 3.95, "oxygen_bond_angstrom": 1.758, "share_of_its_oxygens_on_Si": 0.25, "share_of_its_oxygens_on_Hf": 0.75}, "B": {"effective_coordination_number": 2.95, "oxygen_bond_angstrom": 1.368, "share_of_its_oxygens_on_Si": 0.17, "share_of_its_oxygens_on_Hf": 0.67}}, "Si_O_Si_bridges": 44, "oxygens_on_one_Si": 8, "O_O_bonds": 0}, "structure_from_the_learned_potentials": {"cell_angstrom": [10.5, 10.5, 28.0], "elements": "Si Si Si O Si O Si O O O O Si Si Si Si O O Si O Si Si O O Si O Si O O Si O O Si O Si O Si Si O Si Si Si O O O O O O O O Si O O O O Si O O O O O O O O O O O O O O O O O O Hf Hf O O O O O O O O O Hf O O O O O O O O Hf O O O Hf O Hf O O Hf O Hf Hf Hf O O O Hf O O Hf Hf O O Hf O O Hf Hf O O O Hf Hf O O Hf Hf O Hf O O O O Hf Hf O O Hf O O O Al O Al O O Al B Al O B O Al O O O O O O Al", "tags": "10111100011101110101110110100110100001000111000001010100100100000101011121111211211122212221211122121122112222222211222211212111121121211212122111111111111111111111", "positions_angstrom": [[3.057, 7.456, 12.8], [4.583, 10.281, 5.95], [4.479, 6.07, 10.378], [8.843, 0.982, 9.634], [0.424, 8.793, 11.818], [8.63, 4.105, 9.852], [7.96, 3.932, 8.335], [3.571, 0.845, 5.192], [2.392, 4.998, 7.454], [1.845, 2.35, 11.522], [5.693, 6.776, 9.525], [8.655, 6.901, 11.837], [2.43, 1.911, 5.708], [3.044, 1.325, 11.259], [5.203, 2.946, 10.245], [2.979, 0.787, 9.718], [4.439, 0.126, 7.552], [1.31, 3.299, 12.733], [9.932, 1.533, 7.208], [9.294, 4.183, 11.352], [8.023, 1.604, 10.88], [4.12, 6.634, 11.871], [4.771, 2.489, 8.73], [4.318, 10.016, 13.25], [4.971, 4.521, 10.473], [3.667, 1.329, 8.354], [3.138, 6.303, 9.532], [2.744, 3.464, 5.28], [8.448, 7.494, 6.506], [10.112, 7.413, 12.574], [2.333, 0.99, 15.149], [3.612, 7.319, 6.237], [0.324, 2.482, 13.66], [7.721, 10.218, 5.768], [0.664, 5.128, 5.588], [2.115, 6.365, 8.285], [6.062, 6.389, 7.975], [8.958, 2.628, 11.777], [2.249, 4.91, 5.829], [8.604, 1.15, 8.062], [9.87, 1.815, 5.604], [2.466, 3.797, 13.761], [0.048, 8.722, 10.209], [8.868, 6.85, 10.22], [9.361, 3.34, 5.267], [0.924, 1.578, 5.139], [7.606, 2.42, 7.877], [9.434, 7.773, 7.784], [8.337, 8.736, 5.466], [10.008, 7.495, 9.268], [4.711, 6.505, 7.115], [4.411, 2.173, 11.401], [7.852, 10.403, 7.381], [7.948, 0.476, 11.993], [9.651, 4.77, 6.01], [9.295, 4.494, 7.583], [0.678, 6.426, 8.987], [6.132, 10.405, 5.423], [3.072, 6.178, 5.18], [8.477, 5.323, 12.208], [4.128, 8.732, 5.65], [7.008, 7.414, 7.2], [8.808, 6.131, 5.676], [6.715, 4.896, 7.965], [2.352, 7.602, 7.246], [10.488, 10.098, 12.57], [8.712, 0.802, 5.025], [1.939, 8.192, 11.908], [2.51, 1.845, 7.336], [6.714, 2.412, 10.449], [7.551, 7.924, 12.279], [0.357, 4.379, 11.829], [8.564, 1.605, 22.902], [3.097, 6.691, 18.888], [8.209, 10.469, 18.876], [3.855, 8.523, 13.724], [6.957, 1.625, 19.078], [8.534, 3.355, 20.948], [7.122, 8.508, 18.96], [10.064, 4.995, 15.278], [0.88, 8.591, 22.975], [4.44, 8.618, 19.288], [4.216, 1.412, 19.202], [1.957, 8.416, 18.785], [4.689, 5.093, 21.432], [8.568, 8.597, 22.911], [8.531, 10.344, 20.956], [4.648, 5.406, 19.033], [5.808, 3.346, 21.135], [3.318, 1.597, 22.914], [8.537, 6.855, 20.946], [1.436, 3.162, 16.558], [0.564, 6.849, 21.146], [0.309, 4.892, 17.439], [9.746, 6.805, 17.457], [10.078, 0.839, 15.471], [3.32, 8.588, 22.902], [7.278, 6.846, 22.528], [9.455, 1.596, 19.257], [9.944, 5.101, 21.433], [4.125, 2.206, 16.012], [8.147, 2.663, 14.476], [7.273, 3.35, 22.528], [3.285, 6.826, 20.954], [8.375, 6.888, 18.919], [2.978, 10.26, 18.83], [9.944, 8.596, 21.445], [3.279, 10.35, 20.957], [3.28, 3.337, 20.948], [3.318, 5.084, 22.908], [9.945, 1.598, 21.44], [0.878, 1.599, 22.97], [0.875, 5.099, 22.966], [7.276, 10.348, 22.536], [5.597, 8.719, 17.608], [9.134, 3.557, 17.144], [0.556, 3.348, 21.149], [2.029, 10.344, 22.545], [6.129, 8.594, 22.96], [0.558, 10.346, 21.162], [8.135, 3.317, 18.863], [5.643, 5.221, 17.283], [6.123, 5.097, 22.957], [6.704, 7.18, 16.643], [8.565, 5.105, 22.899], [0.342, 8.589, 17.621], [5.429, 1.508, 17.642], [4.584, 0.385, 14.592], [9.668, 4.975, 19.278], [2.028, 6.84, 22.539], [0.047, 6.815, 14.702], [3.869, 4.884, 15.94], [4.688, 1.598, 21.438], [9.737, 8.628, 19.367], [6.126, 1.603, 22.961], [9.135, 9.688, 17.251], [7.296, 5.223, 15.661], [4.696, 8.592, 21.435], [9.267, 1.321, 13.601], [5.804, 10.347, 21.151], [1.336, 0.18, 17.656], [2.028, 3.344, 22.537], [5.81, 6.843, 21.137], [1.787, 5.313, 18.68], [8.14, 10.021, 14.287], [8.588, 3.966, 15.479], [1.426, 6.506, 16.371], [7.296, 9.547, 12.812], [7.212, 5.297, 18.648], [8.521, 7.22, 14.998], [2.876, 3.458, 15.466], [3.656, 1.1, 15.279], [9.292, 9.759, 15.528], [0.201, 8.656, 15.511], [7.569, 6.582, 15.695], [2.306, 6.635, 14.026], [1.044, 1.371, 16.291], [4.086, 7.196, 16.981], [3.128, 0.142, 12.338], [4.178, 10.203, 17.248], [5.663, 9.878, 12.457], [6.664, 10.425, 17.305], [6.237, 3.349, 17.384], [3.051, 6.434, 15.693]]}, "structure_after_r2SCAN": {"cell_angstrom": [10.5, 10.5, 28.0], "elements": "Si Si Si O Si O Si O O O O Si Si Si Si O O Si O Si Si O O Si O Si O O Si O O Si O Si O Si Si O Si Si Si O O O O O O O O Si O O O O Si O O O O O O O O O O O O O O O O O O Hf Hf O O O O O O O O O Hf O O O O O O O O Hf O O O Hf O Hf O O Hf O Hf Hf Hf O O O Hf O O Hf Hf O O Hf O O Hf Hf O O O Hf Hf O O Hf Hf O Hf O O O O Hf Hf O O Hf O O O Al O Al O O Al B Al O B O Al O O O O O O Al", "tags": "10111100011101110101110110100110100001000111000001010100100100000101011121111211211122212221211122121122112222222211222211212111121121211212122111111111111111111111", "positions_angstrom": [[2.941, 7.178, 12.818], [4.583, 10.281, 5.95], [4.486, 6.04, 10.362], [8.782, 0.91, 9.625], [0.19, 8.429, 11.92], [8.566, 3.902, 9.865], [7.96, 3.932, 8.335], [3.571, 0.845, 5.192], [2.392, 4.998, 7.454], [1.518, 2.148, 11.45], [5.687, 6.771, 9.516], [8.351, 6.636, 11.636], [2.43, 1.911, 5.708], [2.832, 1.267, 11.193], [5.086, 2.903, 10.282], [2.92, 0.748, 9.657], [4.439, 0.126, 7.552], [0.96, 2.906, 12.784], [9.932, 1.533, 7.208], [9.045, 3.905, 11.418], [7.824, 1.36, 10.842], [4.109, 6.596, 11.829], [4.771, 2.489, 8.73], [4.005, 9.854, 13.139], [5.02, 4.498, 10.471], [3.667, 1.329, 8.354], [3.143, 6.268, 9.518], [2.744, 3.464, 5.28], [8.448, 7.494, 6.506], [9.715, 7.091, 12.542], [1.841, 0.308, 15.096], [3.612, 7.319, 6.237], [-0.012, 1.992, 13.633], [7.721, 10.218, 5.768], [0.664, 5.128, 5.588], [2.115, 6.365, 8.285], [6.062, 6.389, 7.975], [8.688, 2.358, 11.815], [2.249, 4.91, 5.829], [8.604, 1.15, 8.062], [9.87, 1.815, 5.604], [2.095, 3.311, 13.849], [-0.159, 8.513, 10.309], [8.754, 6.564, 10.062], [9.361, 3.34, 5.267], [0.924, 1.578, 5.139], [7.606, 2.42, 7.877], [9.434, 7.773, 7.784], [8.337, 8.736, 5.466], [9.93, 7.349, 9.254], [4.711, 6.505, 7.115], [4.11, 2.248, 11.378], [7.852, 10.403, 7.381], [7.74, 0.09, 11.796], [9.651, 4.77, 6.01], [9.295, 4.494, 7.583], [0.672, 6.374, 8.972], [6.132, 10.405, 5.423], [3.072, 6.178, 5.18], [8.159, 5.088, 12.136], [4.128, 8.732, 5.65], [7.008, 7.414, 7.2], [8.808, 6.131, 5.676], [6.715, 4.896, 7.965], [2.352, 7.602, 7.246], [10.249, 9.72, 12.689], [8.712, 0.802, 5.025], [1.668, 7.773, 11.998], [2.51, 1.845, 7.336], [6.513, 2.188, 10.511], [7.182, 7.634, 11.932], [0.039, 4.119, 12.046], [7.81, 0.873, 22.819], [2.424, 6.024, 18.8], [7.485, 9.736, 18.795], [3.57, 8.396, 13.666], [6.257, 0.88, 19.061], [7.78, 2.624, 20.865], [6.446, 7.692, 18.76], [9.246, 4.299, 15.148], [0.126, 7.859, 22.893], [3.747, 7.916, 19.203], [3.521, 0.684, 19.159], [1.222, 7.732, 18.728], [3.935, 4.361, 21.349], [7.814, 7.865, 22.829], [7.777, 9.612, 20.873], [3.93, 4.682, 18.964], [5.054, 2.614, 21.053], [2.564, 0.866, 22.831], [7.783, 6.123, 20.863], [0.8, 2.501, 16.487], [-0.19, 6.118, 21.064], [-0.387, 4.186, 17.22], [9.126, 6.146, 17.299], [9.583, 0.254, 15.39], [2.566, 7.856, 22.819], [6.524, 6.114, 22.445], [8.747, 0.866, 19.168], [9.19, 4.369, 21.35], [3.437, 1.631, 16.166], [7.605, 1.949, 14.316], [6.519, 2.619, 22.445], [2.531, 6.095, 20.871], [7.772, 6.125, 18.83], [2.312, 9.536, 18.75], [9.19, 7.864, 21.362], [2.525, 9.618, 20.874], [2.526, 2.606, 20.865], [2.564, 4.352, 22.825], [9.191, 0.867, 21.357], [0.124, 0.867, 22.887], [0.121, 4.367, 22.883], [6.522, 9.616, 22.453], [4.883, 7.986, 17.486], [8.453, 2.828, 17.041], [-0.198, 2.617, 21.067], [1.275, 9.612, 22.462], [5.375, 7.862, 22.877], [-0.196, 9.614, 21.079], [7.462, 2.57, 18.772], [4.989, 4.429, 17.256], [5.369, 4.365, 22.874], [5.795, 6.402, 16.417], [7.811, 4.373, 22.816], [-0.372, 7.994, 17.568], [4.766, 0.774, 17.63], [4.194, 0.206, 14.509], [8.984, 4.275, 19.167], [1.274, 6.109, 22.456], [-0.845, 6.157, 14.613], [3.263, 4.266, 16.066], [3.934, 0.866, 21.355], [8.997, 7.931, 19.264], [5.372, 0.872, 22.878], [8.485, 9.143, 17.144], [6.545, 4.447, 15.567], [3.942, 7.86, 21.352], [8.968, 0.795, 13.5], [5.05, 9.616, 21.068], [0.699, -0.497, 17.572], [1.274, 2.613, 22.454], [5.056, 6.111, 21.054], [1.074, 4.746, 18.407], [7.706, 9.471, 14.091], [7.855, 3.222, 15.395], [0.725, 5.603, 15.878], [6.915, 9.213, 12.565], [6.546, 4.604, 18.57], [7.673, 6.494, 14.865], [2.286, 2.896, 15.546], [3.127, 0.596, 15.256], [8.721, 9.238, 15.43], [-0.521, 7.969, 15.45], [6.723, 5.82, 15.542], [2.46, 6.142, 13.922], [0.538, 0.706, 16.22], [3.229, 6.664, 16.944], [2.86, 0.032, 12.212], [3.51, 9.526, 17.16], [5.329, 9.743, 12.301], [5.983, 9.693, 17.243], [5.672, 2.588, 17.363], [2.454, 5.782, 15.597]]}, "run_times": ["melt and quench of 2 cells with the learned potential PET-MAD, 64 runs (164 atoms): 2,180 to 7,327 s each on 4 vCPUs (AMD EPYC, Intel Xeon).", "r²SCAN relaxation, 128 runs (164 atoms): 112 to 1,046 s each on 16 vCPUs (AMD EPYC, Intel Xeon).", "HSE06 single point, 4 runs (164 atoms): 366 to 703 s each on 16 vCPUs (AMD EPYC)."]}